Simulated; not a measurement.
{"formula": "Co3Mn3Sn2O16", "space_group": "Cm", "property": "magnetic ground state among collinear orders", "method": {"name": "r²SCAN+U (U = 2.3 eV on Co and 1.7 eV on Mn)", "program": "dft", "known_error": "On oxides and halides with a U in our tests, it told rightly whether a magnet has a net moment or is an antiferromagnet in 158 of 184, missed measured ordered moments by 0.3 μB on average, and gave an order to 10 of 11 that really have none. Its competing phases and elements may have used any of our builds. Put on one zero, their energies agreed within 0.13 meV per atom in nine of ten, but about one magnetic run in fifty ended in another state."}, "notes": ["The moments are spins alone, and a site's is that within a sphere whose radius is about 0.4 of its atom's shortest bond.", "A label such as Co1 counts that element's sites, in the structure's order.", "The values with spin–orbit coupling rest on a further run, with no atom moved and the spins started along c. All the others leave it out.", "In our tests on oxides, the gap in r²SCAN with a U missed measured ones by 0.5 eV on average, and was about as often too wide as too narrow."], "caution": "Some of these results are doubtful; see the notes after them.", "structure": {"cell": {"a": 9.789, "b": 5.664, "c": 9.29, "beta": 90.96}, "sites": [["Co", "2a", 0, 0, 0], ["Co", "4b", 0.0834, 0.2509, 0.4992], ["Mn", "2a", 0.335, 0, 0.4955], ["Mn", "4b", 0.2508, 0.2516, 0.9959], ["Sn", "2a", 0.5018, 0, 0.2204], ["Sn", "2a", 0.8351, 0, 0.7184], ["O", "2a", 0.0096, 0, 0.6008], ["O", "2a", 0.1657, 0, 0.3954], ["O", "2a", 0.1659, 0, 0.8952], ["O", "2a", 0.3265, 0, 0.1066], ["O", "2a", 0.5007, 0, 0.603], ["O", "2a", 0.6506, 0, 0.3883], ["O", "2a", 0.6831, 0, 0.8785], ["O", "2a", 0.8337, 0, 0.1027], ["O", "4b", 0.0876, 0.2371, 0.1038], ["O", "4b", 0.2456, 0.2373, 0.6043], ["O", "4b", 0.411, 0.2762, 0.8834], ["O", "4b", 0.4272, 0.2271, 0.382]], "relaxed_in": "r²SCAN+U (U = 2.3 eV on Co and 1.7 eV on Mn)", "starting_structure": "a calculated one from the Alexandria database"}, "values": {"magnetic_order": "antiferromagnetic", "kind_of_order_is_decided_in_this_method": true, "net_moment_μB_per_formula_unit": 0.0, "site_moments_μB": {"Co1": [0.94, -0.94], "Co2": [0.95, -0.95], "Mn1": [2.62, -2.62], "Mn2": [2.63, -2.63], "O1": [0.08, -0.08], "O2": [0.1, -0.1], "O5": [0.14, -0.14], "O7": [0.04, -0.04], "O8": [0.09, -0.09], "O9": [0.05, -0.05], "O10": [0.05, -0.05], "O11": [0.05, -0.05], "O12": [0.03, -0.03]}, "with_spin_orbit": {"sizes_of_spin_moments_μB": {"Co": 0.94, "Mn": 2.62}}, "without_it_on_the_same_k_points": {"sizes_of_spin_moments_μB": {"Co": 0.94, "Mn": 2.62}}, "list_of_orders": [{"order": "the ground state's order (spins opposed in none of the Co2–Mn1 pairs at 2.81 Å, none of the Co1–Mn2 pairs at 2.82 Å, all at 2.84 Å, all of the Co2–Mn1 pairs at 2.84 Å, all of the Co2–Mn2 pairs at 4.87 Å and none of the Co1–Co2 pairs at 4.91 Å)", "energy_meV_per_magnetic_atom": -1.3}, {"order": "spins opposed in none of the Co2–Mn1 pairs at 2.81 Å, none of the Co1–Mn2 pairs at 2.82 Å, all at 2.84 Å, all of the Co2–Mn1 pairs at 2.84 Å, all of the Co2–Mn2 pairs at 4.87 Å and all of the Co1–Co2 pairs at 4.91 Å", "energy_meV_per_magnetic_atom": -1.1}, {"order": "spins opposed in none of the Co2–Mn1 pairs at 2.81 Å, none of the Co1–Mn2 pairs at 2.82 Å, all at 2.84 Å, all of the Co2–Mn1 pairs at 2.84 Å, none of the Co2–Mn2 pairs at 4.87 Å and none of the Co1–Co2 pairs at 4.91 Å", "energy_meV_per_magnetic_atom": -1.0}, {"order": "spins opposed in all of the Co2–Mn1 pairs at 2.81 Å, none of the Co1–Mn2 pairs at 2.82 Å, all at 2.84 Å, none of the Co2–Mn1 pairs at 2.84 Å, none of the Co2–Mn2 pairs at 4.87 Å and all of the Co1–Co2 pairs at 4.91 Å", "energy_meV_per_magnetic_atom": -0.2}, {"order": "parallel spins", "energy_meV_per_magnetic_atom": 0}]}, "ground_state": {"method": "r²SCAN+U", "program": "dft", "energy_above_hull_meV_per_atom": 133}, "notes_on_the_results": {"notes": ["By their coarse meshes of k-points, the list's energies can be several meV off.", "Spins are parallel out to 2.82 Å, and opposed in all of the Co1–Mn2 pairs at 2.84 Å and in none of the Co2–Co2 pairs at 2.84 Å.", "This is the lowest state found from 53 collinear starts. The list's distances and energies, per Co or Mn atom, are from rougher runs with fewer k-points, on the structure relaxed from parallel spins. With the two compared states relaxed and with the full k-points, this state lies 1.5 meV per Co or Mn atom below parallel spins. The list leaves out further states, from −0.9 up.", "The electrons with a U may settle in several states, and this is the lowest that a search found in this cell. A run that starts from free atoms' orbitals, with high parallel spins, ends instead in a metal. That lies 120 meV per atom above the lowest state that a search of the orbitals finds, with both on a starting guess that a learned potential had relaxed and DFT hadn't."]}}